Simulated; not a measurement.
{"formula": "Cs4PbGe3Cl12", "space_group": "Im-3m", "property": "refractive index and optical absorption", "method": {"name": "r²SCAN with spin–orbit coupling, by independent particles, with the shift that would give HSE06's gap without the coupling, and without excitons, local fields or phonons", "program": "dft", "known_error": "In our tests it missed 15 measured gaps of compounds of Tl, Pb or Bi by 0.4 eV on average, mostly too low, and eight refractive indices were 4% too high."}, "notes": ["Each transition is smeared by 0.1 eV, which limits how well an onset is placed.", "If this is a halide perovskite, its gap with the coupling is far too narrow: in our tests by 0.5 eV with germanium, and in static cubic cells by 1.1 to 2.1 with tin and 1.5 with lead.", "The remaining notes are on the crystal's structure and ground state.", "Without spin–orbit coupling, the gap in r²SCAN+rVV10 of a compound of Pb, Bi or Po can be far wider than the real one, as it is in PbTe and Bi₂Te₃.", "With spin–orbit coupling a gap in r²SCAN+rVV10 is usually too narrow, so it needn't be nearer the real one than the gap without."], "caution": "Some of these results are doubtful; see the notes after them.", "values": {"refractive_index_at_long_wavelengths": 2.24, "electronic_permittivity": 5.04, "refractive_index_at_589_nm": 2.44, "abbe_number": null, "onset_of_direct_absorption_at_1_per_μm_eV": 1.27, "onset_above_band_gap_eV": 0.12, "onset_of_direct_absorption_at_10_per_μm_eV": 2.29, "direct_absorption_at_589_nm_per_μm": 5.2, "efficiency_of_an_ideal_solar_cell_0.5_μm_thick_by_direct_absorption_percent": 27.9}, "structure": {"cell": {"a": 10.671}, "sites": [["Cs", "8c", 0.25, 0.25, 0.25], ["Pb", "2a", 0, 0, 0], ["Ge", "6b", 0, 0.5, 0.5], ["Cl", "12d", 0.25, 0, 0.5], ["Cl", "12e", 0.2603, 0, 0]], "relaxed_in": "r²SCAN+rVV10", "starting_structure": "a calculated one from the Alexandria database"}, "ground_state": {"method": "r²SCAN+rVV10", "program": "dft", "energy_above_hull_meV_per_atom": 28, "magnetic_order": "none"}, "notes_on_the_results": {"notes": ["Every transition is moved up by 0.39 eV, which without the coupling would make the least direct gap 1.60 eV, as in HSE06. The coupling narrows r²SCAN's least direct gap by 0.45 eV, to 0.75 eV, which the shift makes 1.15 eV. It narrows r²SCAN's band gap by 0.45 eV, and the same change turns the 1.60 eV in HSE06 into 1.15 eV. The calculated cell is nearly 4 copies of a smaller one, whose bands it folds together, so the least direct gap here may be an indirect gap of that smaller cell.", "The absorption at 589 nm is rough: near that height above the edge, a sum on this k-mesh without the coupling is up to 20% off the converged absorption. The absorption that is given below without the coupling is the converged one.", "Up to 8 eV, the mean ε₂, smoothed by 0.1 eV, has peaks of 4.1 at 3.1 eV, 3.8 at 4.0 eV and 3.2 at 5.7 eV.", "Light of 589 nm lies above the direct gap, so the index there is the real part of a complex one, which we haven't tested and which can change fast with the wavelength. The index rises by 0.1472 from 656 to 486 nm, for an Abbe number of 9.8, which doesn't count, since the crystal absorbs at or near those wavelengths.", "Sunlight (AM1.5G) offers 42.5 mA/cm² above the band gap of 1.15 eV, of which a film 500 nm thick on a mirror, with no reflection at its front, absorbs 35.6. With only the radiative loss of a perfect absorber with that gap, a film's efficiency would be 27.9%.", "Without the coupling, by the same functional and shift, absorption would reach 1 per μm at 1.63 eV, which is 0.03 eV above its band gap of 1.60 eV; at 589 nm the absorption would be 5.5 per μm and the index 2.49; a film's efficiency would be 29.1%."]}, "run_times": {"this_property": ["r²SCAN single point, 2 runs (20 atoms): 16 s (3×3×3 k-mesh) and 24 s (4×4×4 k-mesh) on 4 vCPUs (Intel Xeon).", "r²SCAN single point with band energies (20 atoms, 3×3×3 k-mesh, bands at 22 k-points): 19 s on 16 vCPUs (Intel Xeon).", "r²SCAN single point with band energies (20 atoms, 3×3×3 k-mesh, bands at 11 k-points): 37 s on 4 vCPUs (Intel Xeon).", "HSE06 single point with band energies (20 atoms, 3×3×3 k-mesh, bands at 2 k-points): 35 s on 16 vCPUs (Intel Xeon).", "r²SCAN+SOC single point with band energies (20 atoms, 3×3×3 k-mesh, with a search for the band edges over many further k-points): 31 s on 16 vCPUs (Intel Xeon).", "r²SCAN+SOC single point with independent-particle optics (20 atoms, 4×4×4 k-mesh, 16×16×16 k-mesh for the optics, 388 bands): 23 min on 16 vCPUs (Intel Xeon).", "r²SCAN single point with independent-particle optics (20 atoms, 4×4×4 k-mesh, 16×16×16 k-mesh for the optics, 194 bands): 1.7 min on 16 vCPUs (Intel Xeon).", "r²SCAN single point with independent-particle optics (20 atoms, 3×3×3 k-mesh, 194 bands, k·p interpolation between the k-points): 71 s on 4 vCPUs (Intel Xeon).", "Together these used 7.2 vCPU-hours."]}}